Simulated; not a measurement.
{"formula": "VIr", "space_group": "P4/mmm", "property": "surface energy and work function", "of": {"face": "(1 0 0)", "terminations": ["Ir, with V at 1.38 Å beneath it as cut", "V, with Ir at 1.38 Å beneath it as cut"]}, "method": {"name": "r²SCAN on a slab", "program": "dft", "known_error": "In our r²SCAN tests on four faces of Fe and Ni, work functions were 0.25 to 1.0 eV too low, and Fe's mean surface energy matched measurement; other magnets' are untested."}, "notes": ["Those differ slightly, which adds to the error of any difference between the runs, and can by itself fail a check.", "The surface stress is rough: in our test on one face of a metal, it went from 0.8 to 1.9 N/m with the mesh and the thickness.", "The moments are sizes, for each element's outermost atoms, however deep those lie. Each is within a sphere whose radius is about 0.4 of its atom's shortest bond, so a change in that bond at the face changes the value by that alone.", "The cut breaks 40.1 V–Ir (2.65 to 2.67 Å), 10.0 Ir–Ir (2.75 Å) and 10.0 V–V (2.73 to 2.78 Å) bonds per nm², for the two new faces together.", "The slab's two sides differ, so its energy and stress are their means, and any pair of numbers is in the order of the terminations.", "The slab is bare and stoichiometric. A learned potential (PET-OMat) chose its cut and starting positions, from which r²SCAN relaxed it, with its middle held. A reconstruction may have been missed, and no other thickness was tried.", "The values leave out spin–orbit coupling.", "The remaining notes are on the crystal's structure and ground state.", "A real form can lie above another if it is made at high pressure or temperature. DFT can also misrank two forms, as r²SCAN puts rutile above anatase, and hcp Co above bcc.", "r²SCAN can give a metal moments that are too large, or that the real one lacks, and can choose the wrong order."], "caution": "Some of these results are doubtful; see the notes after them.", "values": {"mean_surface_energy_J_per_m2": 2.92, "work_function_eV": [4.52, 3.83], "mean_tensile_surface_stress_averaged_over_directions_N_per_m": 1.4, "outer_atoms_move_out_from_slab_middle_A": [{"Ir": -0.11}, {"V": -0.19}], "moment_within_spheres_of_topmost_atoms_μB": [{"V": {"least": 0.5, "greatest": 0.86}}, {"V": {"least": 1.03, "greatest": 1.7}}], "their_moment_within_spheres_in_the_crystal_μB": [{"V": 0.67}, {"V": 0.67}]}, "structure": {"cell": {"a": 2.751, "c": 3.626}, "sites": [["V", "1a", 0, 0, 0], ["Ir", "1d", 0.5, 0.5, 0.5]], "relaxed_in": "r²SCAN", "starting_structure": "a calculated one from the Materials Project", "slab": {"atoms": 32, "thickness_A": 11.0, "surface_cell": {"a": 3.63, "b": 11.01, "gamma": 90.0}}}, "ground_state": {"method": "r²SCAN", "program": "dft", "energy_above_hull_meV_per_atom": 42, "magnetic_order": "antiferromagnetic"}, "notes_on_the_results": {"notes": ["The slab was started in the crystal's magnetic order, and no other was tried, but the spins of some V atoms near a face turned over.", "The remaining notes are on the crystal's structure and ground state.", "The crystal lies 42 meV per atom above another structure of this formula, a measured one (COD 2310206) in space group Cmmm.", "In its magnetic order, a distortion shifts atoms by up to 0.02 Å, which is averaged out in the structure that is given."]}, "run_times": {"this_property": ["The learned potential PET-OMat, first guess at the structure, which DFT may not use (8 atoms): 8 s on 4 vCPUs (AMD EPYC).", "The learned potential PET-OMat, screening and relaxations of candidate slabs, 3 runs (at most 96 atoms): from 29 s (1 face) to 88 s (12 faces) on 16 vCPUs (AMD EPYC), summing to 2.6 min.", "r²SCAN relaxation in a fixed cell, 2 runs (spin-polarised, cell with vacuum): 53 s (24 atoms, 50 k-points, 5 steps) and 91 s (40 atoms, 28 k-points, 6 steps) on 16 vCPUs (AMD EPYC).", "r²SCAN single point (40 atoms, 66 k-points, spin-polarised, cell with vacuum): 29 min on 16 vCPUs (AMD EPYC).", "r²SCAN single point, 5 runs (spin-polarised): from 10 s (8 atoms, 1,764 k-points) to 3.2 min (32 atoms, 75 k-points, cell with vacuum) on 16 vCPUs (AMD EPYC), summing to 5.8 min.", "r²SCAN relaxation in a fixed cell, with its SCF unconverged (32 atoms, 40 k-points, spin-polarised, cell with vacuum, 2 steps): 35 min on 16 vCPUs (Intel Xeon).", "r²SCAN relaxation in a fixed cell (32 atoms, 40 k-points, spin-polarised, cell with vacuum, 9 steps): 97 min on 32 vCPUs (AMD EPYC).", "Together these used 72 vCPU-hours.", "These runs were for 3 cuts of its faces together."]}}